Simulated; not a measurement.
{"formula": "SiP2", "space_group": "Pbam", "property": "Raman spectrum", "method": {"name": "harmonic modes at Γ, from force constants by displacements in r²SCAN+rVV10, and Born charges and Raman tensors by perturbation theory in r²SCAN, with Placzek's formula for a powder's areas at 532 nm and 300 K, off resonance", "program": "The DFT code, with our own scripts for the modes, their symmetries and their areas", "known_error": "In our tests on 40 insulators, half of 110 measured Raman lines were met within 1.4%, and nine in ten within 7%; the line of largest area was the one that is measured strongest in 8 of 10 crystals (whose spectra we took from memory), and no efficiency was set against a measured one."}, "notes": ["Strongest means of largest area. Widths aren't calculated, and a narrow line may stand taller.", "Only a few kinds of bond are examined in naming a mode's motion, so it may also stretch others.", "The remaining notes are on the crystal's structure and ground state.", "The gap in r²SCAN+rVV10 is typically 20 to 30% too narrow, by our tests."], "caution": "Some of these results are doubtful; see the notes after them.", "values": {"lines_allowed_by_symmetry": 36, "strongest_line_cm-1": 301, "strongest_line_percent_of_area": 26, "strongest_line_efficiency_1e-9_per_cm_per_sr": 4100, "total_efficiency_1e-9_per_cm_per_sr": 16000, "lines": [{"frequency_cm-1": 22, "symmetry": "B2g", "area_percent_of_strongest": null, "kinetic_energy_and_motion": "P 68%, Si 32%"}, {"frequency_cm-1": 32, "symmetry": "Ag", "area_percent_of_strongest": null, "kinetic_energy_and_motion": "P 67%, Si 33%"}, {"frequency_cm-1": 57, "symmetry": "B1g", "area_percent_of_strongest": "<1", "kinetic_energy_and_motion": "P 69%, Si 31%"}, {"frequency_cm-1": 84, "symmetry": "Ag", "area_percent_of_strongest": 53, "kinetic_energy_and_motion": "P 74%, Si 26%"}, {"frequency_cm-1": 99, "symmetry": "B1g", "area_percent_of_strongest": 15, "kinetic_energy_and_motion": "P 72%, Si 28%"}, {"frequency_cm-1": 102, "symmetry": "B3g", "area_percent_of_strongest": 3, "kinetic_energy_and_motion": "P 80%, Si 20%"}, {"frequency_cm-1": 114, "symmetry": "Ag", "area_percent_of_strongest": 70, "kinetic_energy_and_motion": "P 73%, Si 27%"}, {"frequency_cm-1": 134, "symmetry": "B1g", "area_percent_of_strongest": "<1", "kinetic_energy_and_motion": "P 79%, Si 21%"}, {"frequency_cm-1": 149, "symmetry": "B2g", "area_percent_of_strongest": 12, "kinetic_energy_and_motion": "P 85%"}, {"frequency_cm-1": 153, "symmetry": "B3g", "area_percent_of_strongest": 5, "kinetic_energy_and_motion": "P 57%, Si 43%"}, {"frequency_cm-1": 160, "symmetry": "B3g", "area_percent_of_strongest": "<1", "kinetic_energy_and_motion": "P 69%, Si 31%"}, {"frequency_cm-1": 179, "symmetry": "B2g", "area_percent_of_strongest": 2, "kinetic_energy_and_motion": "P 54%, Si 46%"}, {"frequency_cm-1": 210, "symmetry": "B1g", "area_percent_of_strongest": 2, "kinetic_energy_and_motion": "P 65%, Si 35%"}, {"frequency_cm-1": 220, "symmetry": "Ag", "area_percent_of_strongest": 2, "kinetic_energy_and_motion": "P 68%, Si 32%"}, {"frequency_cm-1": 231, "symmetry": "B1g", "area_percent_of_strongest": "<1", "kinetic_energy_and_motion": "P 72%, Si 28%"}, {"frequency_cm-1": 233, "symmetry": "Ag", "area_percent_of_strongest": 27, "kinetic_energy_and_motion": "P 76%, Si 24%"}, {"frequency_cm-1": 301, "symmetry": "Ag", "area_percent_of_strongest": 100, "kinetic_energy_and_motion": "P 96%"}, {"frequency_cm-1": 312, "symmetry": "B1g", "area_percent_of_strongest": "<1", "kinetic_energy_and_motion": "P 94%"}, {"frequency_cm-1": 332, "symmetry": "B1g", "area_percent_of_strongest": "<1", "kinetic_energy_and_motion": "P 97%"}, {"frequency_cm-1": 364, "symmetry": "Ag", "area_percent_of_strongest": 14, "kinetic_energy_and_motion": "P 99%"}, {"frequency_cm-1": 397, "symmetry": "B2g", "area_percent_of_strongest": 16, "kinetic_energy_and_motion": "P 100%; stretches P–P"}, {"frequency_cm-1": 397, "symmetry": "B3g", "area_percent_of_strongest": 5, "kinetic_energy_and_motion": "P 100%; stretches P–P"}, {"frequency_cm-1": 435, "symmetry": "Ag", "area_percent_of_strongest": 4, "kinetic_energy_and_motion": "P 76%, Si 24%; stretches P–P"}, {"frequency_cm-1": 440, "symmetry": "B1g", "area_percent_of_strongest": 5, "kinetic_energy_and_motion": "P 69%, Si 31%; stretches Si–P and P–P"}, {"frequency_cm-1": 453, "symmetry": "B1g", "area_percent_of_strongest": 2, "kinetic_energy_and_motion": "P 71%, Si 29%; stretches Si–P and P–P"}, {"frequency_cm-1": 462, "symmetry": "Ag", "area_percent_of_strongest": 17, "kinetic_energy_and_motion": "P 51%, Si 49%; stretches Si–P"}, {"frequency_cm-1": 465, "symmetry": "B2g", "area_percent_of_strongest": "<1", "kinetic_energy_and_motion": "Si 53%, P 47%; stretches Si–P"}, {"frequency_cm-1": 468, "symmetry": "B3g", "area_percent_of_strongest": "<1", "kinetic_energy_and_motion": "Si 53%, P 47%; stretches Si–P"}, {"frequency_cm-1": 478, "symmetry": "Ag", "area_percent_of_strongest": 4, "kinetic_energy_and_motion": "Si 53%, P 47%; stretches Si–P"}, {"frequency_cm-1": 485, "symmetry": "B3g", "area_percent_of_strongest": "<1", "kinetic_energy_and_motion": "Si 53%, P 47%; stretches Si–P"}, {"frequency_cm-1": 490, "symmetry": "B2g", "area_percent_of_strongest": 1, "kinetic_energy_and_motion": "Si 55%, P 45%; stretches Si–P"}, {"frequency_cm-1": 495, "symmetry": "Ag", "area_percent_of_strongest": 17, "kinetic_energy_and_motion": "Si 59%, P 41%; stretches Si–P"}, {"frequency_cm-1": 500, "symmetry": "B1g", "area_percent_of_strongest": "<1", "kinetic_energy_and_motion": "Si 64%, P 36%; stretches Si–P"}, {"frequency_cm-1": 508, "symmetry": "B1g", "area_percent_of_strongest": 6, "kinetic_energy_and_motion": "Si 62%, P 38%; stretches Si–P"}, {"frequency_cm-1": 522, "symmetry": "Ag", "area_percent_of_strongest": "<1", "kinetic_energy_and_motion": "Si 68%, P 32%; stretches Si–P"}, {"frequency_cm-1": 540, "symmetry": "B1g", "area_percent_of_strongest": "<1", "kinetic_energy_and_motion": "Si 63%, P 37%; stretches Si–P"}], "optical_modes_by_where_symmetry_allows_them": {"Raman": "12Ag + 12B1g + 6B2g + 6B3g", "infrared": "5B1u + 11B2u + 11B3u", "neither Raman nor infrared": "6Au"}, "mean_electronic_permittivity": 8.62}, "structure": {"cell": {"a": 9.917, "b": 14.535, "c": 3.439}, "sites": [["Si", "4g", 0.093, 0.1505, 0], ["Si", "4h", 0.1895, 0.7661, 0.5], ["P", "4g", 0.1709, 0.2959, 0], ["P", "4g", 0.2277, 0.5529, 0], ["P", "4h", 0.0422, 0.8849, 0.5], ["P", "4h", 0.1109, 0.6145, 0.5]], "relaxed_in": "r²SCAN+rVV10", "starting_structure": "a calculated one from the Materials Project"}, "ground_state": {"method": "r²SCAN+rVV10", "program": "dft", "energy_above_hull_meV_per_atom": 23, "magnetic_order": "none"}, "notes_on_the_results": {"notes": ["Its lines under 50 cm⁻¹ aren't counted among the strongest, in the shares or in the efficiencies. They lie close to the laser's own line, and their areas go nearly as the inverse square of an unsure frequency. As calculated, and in percent of the strongest line above 50 cm⁻¹, those areas are 15 at 22 and 14 at 32 cm⁻¹.", "The line at 114 cm⁻¹ is 70% as strong as the strongest, so the calculation's error could make them change places.", "In the vibration at 301 cm⁻¹, with the largest move of an atom taken as 0.1 Å, the first-order changes of length include +0.01 to +0.11 Å for Si–P (2.24 to 2.34 Å long, and changing most at 2.34).", "For the three strongest lines above 50 cm⁻¹, the sites with at least 15% of the kinetic energy are: P4 (49%) and P1 (35%) in the Ag line at 301 cm⁻¹; Si1 (24%), P2 (22%), P1 (21%) and P3 (16%) in the Ag line at 114 cm⁻¹; P4 (28%), P2 (23%), P1 (17%) and Si2 (16%) in the Ag line at 84 cm⁻¹. An element's sites are numbered in the structure's order.", "With a least direct gap of only 1.40 eV in r²SCAN+rVV10, the Raman strengths are rough, and in our test a gap of 1.2 eV gave ZnO the wrong strongest line. They grow fast as a gap narrows, so any error in the gap shows in them, and a laser of 2.33 eV that is near the real gap, or above it, gives other strengths, by resonance.", "A separate calculation of its harmonic spectrum, by frozen waves, found no imaginary mode at its own wavevectors.", "The remaining notes are on the crystal's structure and ground state.", "The crystal lies 23 meV per atom above another structure of this formula, a measured one (COD 8104412) in space group Pa-3, whose strongest bonds, judged by their lengths, form a three-dimensional network."]}, "run_times": {"this_property": ["r²SCAN+rVV10 finite-difference Γ-point phonons with their ground state (24 atoms, 60 k-points): 2.7 min on 16 vCPUs (AMD EPYC).", "r²SCAN DFPT permittivity and Born charges with their ground state (24 atoms, 60 k-points, further k-points of its own for the field's response): 94 s on 16 vCPUs (AMD EPYC).", "r²SCAN DFPT Raman tensors and χ⁽²⁾ with their ground state (24 atoms, 42 k-points, 180-point k-mesh for the density and further k-points of its own for the field's response): 4.4 min on 16 vCPUs (AMD EPYC).", "Together these used 2.3 vCPU-hours."]}}